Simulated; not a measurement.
{"formula": "Ba4PN", "space_group": "P2/m", "property": "electric field gradients and quadrupole couplings", "method": {"name": "r²SCAN+rVV10", "program": "dft", "known_error": "In our tests on 74 crystals, 83 quadrupole couplings of various elements lay typically 10% from the measured ones, and within 25% four times in five, though small ones can be far off."}, "notes": ["The gradients are for atoms at rest. Vzz is the tensor's principal value of largest size. A coupling is the size of eQVzz/h, for the isotope's tabulated quadrupole moment Q (Stone, IAEA, INDC(NDS)-0833, 2021). A site's number counts its element's sites in the structure's order."], "caution": "Some of these results are doubtful; see the notes after them.", "values": {"sites": {"Ba1": {"Vzz_1e21_V_per_m2": 4.13, "asymmetry": 0.21, "isotope": "137Ba", "quadrupole_coupling_size_MHz": 23.6, "highest_NQR_line_MHz": 11.9}, "Ba2": {"Vzz_1e21_V_per_m2": 6.91, "asymmetry": 0.89, "isotope": "137Ba", "quadrupole_coupling_size_MHz": 39.4, "highest_NQR_line_MHz": 22.2}, "P": {"Vzz_1e21_V_per_m2": 1.56, "asymmetry": 0.89}, "N": {"Vzz_1e21_V_per_m2": -0.61, "asymmetry": 0.72, "Vzz_axis": "towards a neighbouring Ba", "isotope": "14N", "quadrupole_coupling_size_MHz": 0.302, "highest_NQR_line_MHz": 0.28}}}, "structure": {"cell": {"a": 7.54, "b": 4.284, "c": 8.068, "beta": 104.74}, "sites": [["Ba", "2m", 0.3044, 0, 0.8045], ["Ba", "2n", 0.2595, 0.5, 0.2101], ["P", "1a", 0, 0, 0], ["N", "1e", 0.5, 0.5, 0]], "relaxed_in": "r²SCAN+rVV10", "starting_structure": "a calculated one from the Alexandria database"}, "ground_state": {"method": "r²SCAN+rVV10", "program": "dft", "energy_above_hull_meV_per_atom": 81, "magnetic_order": "none"}, "notes_on_the_results": {"notes": ["By Löwdin's projections, N's p orbital along the axis of Vzz holds 1.40 electrons, and the two across it 1.38 each on average. These counts move charge from anions to cations, so they compare only between sites with like neighbours, and to about 0.03 electron. In our tests an imbalance of under 0.2 electron followed the gradient poorly.", "At Ba1, Ba2 and P, a coarser mesh of k-points may change the gradient by up to a quarter, or by 0.04 × 10²¹ V/m² where it is small.", "Where the asymmetry is near 1, Vzz's sign and axis say little."]}, "run_times": {"this_property": ["r²SCAN+rVV10 single point with electric field gradients, 2 runs (6 atoms): 10 s (770 k-points) and 28 s (1,620 k-points) on 16 vCPUs (AMD EPYC).", "r²SCAN+rVV10 single point (6 atoms, 336 k-points): 11 s on 16 vCPUs (AMD EPYC).", "Together these used 13 vCPU-minutes."]}}